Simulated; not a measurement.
{"formula": "KBa2NpS5", "space_group": "Immm", "property": "effective masses", "method": {"name": "r²SCAN+rVV10 without spin–orbit coupling or phonons, as the bare bands' conductivity masses, averaged over each edge's carriers at 300 K", "program": "The DFT code and BoltzTraP2 26.3.1", "known_error": "We have no test on magnets or on bands as narrow as its electrons', whose masses depend strongly on the functional, and whose real carriers often hop as small polarons."}, "notes": ["A carrier's mass is the harmonic mean over directions.", "The distance to the next band is the least at one k-point, among the states within 0.1 eV of the edge.", "The moments are held in their order, which a real crystal may have lost at 300 K. Another order, even of nearly the same energy, can halve or double a heavy mass.", "Values are capped at 50 mₑ. A heavier mass is only rough, and the interpolation's noise can make it far too light.", "In reality an actinide's 5f bands are much changed by spin–orbit coupling and by correlation, which are left out, so the figures for any edge that is made of them are only a rough guide.", "The remaining notes are on the crystal's structure and ground state.", "A partly filled 5f shell has several states in r²SCAN, and a calculation can end in one that is up to 0.1 eV per atom above the lowest, with another gap and another ranking of the magnetic orders.", "The ground state's moments on neptunium are the spins alone, without the orbital moments that spin–orbit coupling brings. The real moments on neptunium, and their order, may be quite different, or they may vanish.", "r²SCAN puts the filled 5f levels of neptunium too high and the empty ones too low, so the real gap may be much wider than r²SCAN's.", "The ground state's two gaps alone don't show whether spin–orbit coupling has inverted the bands.", "With spin–orbit coupling a gap in r²SCAN+rVV10 is usually too narrow, unless the bands are inverted, so it needn't be nearer the real one than the gap without.", "r²SCAN+rVV10 can choose the wrong magnetic order, or give one to a crystal that really has none."], "caution": "Some of these results are doubtful; see the notes after them.", "values": {"electron_mass_mₑ": 3.1, "electron_masses_by_direction_mₑ": {"along a": 1.1, "along c": 34, "along b": "over 50"}, "electron_density_of_states_mass_mₑ": 5.8, "effective_density_of_conduction_states_at_300_K_per_cm3": 3.5e+20, "distance_to_the_next_conduction_band_of_its_spin_eV": 0.07, "hole_mass_mₑ": 2.8, "hole_masses_by_direction_mₑ": {"along a": 1.0, "along b": 14, "along c": "over 50"}, "hole_density_of_states_mass_mₑ": 4.9, "effective_density_of_valence_states_at_300_K_per_cm3": 2.7e+20, "distance_to_the_next_valence_band_of_its_spin_eV": 0.26}, "structure": {"cell": {"a": 5.124, "b": 7.441, "c": 14.807}, "sites": [["K", "2a", 0, 0, 0], ["Ba", "4j", 0.5, 0, 0.29], ["Np", "2c", 0.5, 0.5, 0], ["S", "2d", 0.5, 0, 0.5], ["S", "8l", 0, 0.2358, 0.3706]], "relaxed_in": "r²SCAN+rVV10", "starting_structure": "a calculated one from the Alexandria database"}, "ground_state": {"method": "r²SCAN+rVV10", "program": "dft", "energy_above_hull_meV_per_atom": 119, "magnetic_order": "antiferromagnetic"}, "notes_on_the_results": {"notes": ["Spin–orbit coupling, which is left out, takes much of r²SCAN+rVV10's gap, so the real masses may be far from these, and even several times lighter.", "Electrons: 1.08 mₑ along a, 33.8 along c and 130 along b, with a harmonic mean of 3.10. Their density-of-states mass, with all bands and valleys, is 5.83 mₑ. At the edge's own wavevector, the next band of its spin lies 0.16 eV higher. Among the states within 0.1 eV of the edge, that vertical distance falls to about 0.07 eV.", "Holes: 1.00 mₑ along a, 13.9 along b and 310 along c, with a harmonic mean of 2.80. Their density-of-states mass, with all bands and valleys, is 4.87 mₑ. At the edge's own wavevector, the next band of its spin lies 0.37 eV lower. Among the states within 0.1 eV of the edge, that vertical distance falls to about 0.26 eV.", "The gap of these bands, 0.55 eV, is well under HSE06's, 1.42, so their edges may be other states than the real ones, or have other shapes.", "The magnetic cell is twice as large as the crystal's primitive cell. That folds the bands, so the next band can be the same one, brought from another wavevector."]}, "run_times": {"this_property": ["r²SCAN+rVV10 single point with band energies, 5 runs (18 atoms, 64 k-points, spin-polarised): from 1.7 min (bands at 134 k-points) to 2.7 min (bands at 320 k-points) on 16 vCPUs, summing to 11 min.", "BoltzTraP2, band interpolation and Boltzmann transport (18 atoms, 16 bands, 387 irreducible k-points): 6 s on 4 vCPUs (Intel Xeon).", "Together these used 2.9 vCPU-hours."]}}